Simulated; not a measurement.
{"formula": "CdZn3O4", "space_group": "P3m1", "property": "refractive index and optical absorption", "method": {"name": "r²SCAN by independent particles, moved to HSE06's gap, without excitons, local fields, phonons or spin–orbit coupling", "program": "dft", "known_error": "In our tests on 54 crystals with direct gaps over 1.2 eV, it missed the refractive index measured below the gap by 3% on average, while Abbe numbers were about a quarter too high, and absorption near the edge was often only half the measured."}, "notes": ["The onsets share the error of HSE06's gap. In our tests on 31 oxides and halides of Zn, Cd, Ga, In, Ge, Sn or Sb, HSE06's gap was nearly always narrower than the measured one, by 0.55 eV on average.", "The remaining notes are on the crystal's structure and ground state.", "The gap of an oxide of Zn, Cd, In or tetravalent Sn in r²SCAN is often half the real one."], "caution": "Some of these results are doubtful; see the notes after them.", "structure": {"cell": {"a": 3.299, "c": 10.877}, "sites": [["Cd", "1a", 0, 0, 0], ["Zn", "1a", 0, 0, 0.4951], ["Zn", "1b", "1/3", "2/3", 0.2587], ["Zn", "1b", "1/3", "2/3", 0.7311], ["O", "1a", 0, 0, 0.2029], ["O", "1a", 0, 0, 0.6755], ["O", "1b", "1/3", "2/3", 0.4393], ["O", "1b", "1/3", "2/3", 0.9098]], "relaxed_in": "r²SCAN", "starting_structure": "a calculated one from the Materials Project"}, "values": {"refractive_index_at_long_wavelengths": 2.08, "electronic_permittivity": 4.33, "refractive_index_at_589_nm": 2.28, "refractive_index_at_589_nm_by_polarisation": {"across c": 2.19, "along c": 2.46}, "birefringence_at_long_wavelengths": 0.066, "birefringence_at_589_nm": 0.276, "abbe_number": null, "onset_of_direct_absorption_at_1_per_μm_eV": 1.71, "onset_above_band_gap_eV": 0.01, "onset_of_direct_absorption_at_10_per_μm_eV": 2.42, "direct_absorption_at_589_nm_per_μm": 7.4, "efficiency_of_an_ideal_solar_cell_0.5_μm_thick_by_direct_absorption_percent": 28.2}, "ground_state": {"method": "r²SCAN", "program": "dft", "energy_above_hull_meV_per_atom": 56, "magnetic_order": "none"}, "notes_on_the_results": {"notes": ["Every transition is moved up by 1.11 eV, which makes the least direct gap 1.70 eV, as in HSE06. That is also its band gap.", "The transition across r²SCAN's least direct gap, at Γ, is allowed: its Kane energy 2|p|²/m is 1.94 eV, as a mean over polarisations (2.9 across c and 0.00 along c). That is summed over the 2 transitions within about 0.03 eV of the lowest.", "Some polarisation reaches 1 per μm at 1.71 eV, and at 1.90 eV all of them do, a spread of 0.20 eV. By axis, it is first reached at 1.71 eV across c and 1.90 eV along c.", "Up to 9 eV, the mean ε₂, smoothed, has peaks of 1.8 at 2.8 eV and 2.5 at 8.1 eV.", "Light of 589 nm lies above the direct gap, so the index there is the real part of a complex one, which we haven't tested and which can change fast with the wavelength. The mean index doesn't rise from 656 nm to 486, where it is 2.37 and 2.13, so it has no Abbe number.", "Sunlight (AM1.5G) offers 22.3 mA/cm² above the band gap of 1.70 eV, of which a film 500 nm thick on a mirror, with no reflection at its front, absorbs 21.8. With only the radiative loss of a perfect absorber with that gap, a film's efficiency would be 28.2%. That is as uncertain as the absorption near the edge.", "The shift exceeds the gap that it corrects, so the strength of the absorption near the edge is uncertain.", "The remaining notes are on the crystal's structure and ground state.", "Another structure of this formula, one from Alexandria in space group Pmn2_1, lies 31 meV per atom below the crystal."]}, "run_times": {"this_property": ["HSE06 single point with band energies (8 atoms, 192 k-points, bands at 1 k-point): 20 s on 16 vCPUs (Intel Xeon).", "r²SCAN single point with independent-particle optics, 2 runs (8 atoms, 432 k-points): 19 s (1 k-point for the optics, 11 empty bands) and 7.7 min (24 empty bands) on 4 vCPUs (AMD EPYC).", "Together these used 37 vCPU-minutes."]}}